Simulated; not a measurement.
{"formula": "U3O8(OH)2", "space_group": "P-1", "property": "dielectric response", "method": {"name": "r²SCAN perturbation theory, at 0 K", "program": "dft", "known_error": "In our tests against measurements, in r²SCAN, electronic permittivities under 5, in transition metals' compounds, were typically 10% off (4 crystals), and static ones under 20 were 4% off (85, mostly measured at room temperature), but no tested crystal was molecular or hydrogen-bonded or had Pa or a heavier actinide."}, "notes": ["Harmonic stretches of bonds to H lie several per cent above the real ones.", "Any group that turns in the real crystal, and would add to the static permittivity, is held here in one orientation.", "The indices and the reflectance, at normal incidence, hold well below the gap and above the vibrations, and the polarisability is by Clausius and Mossotti's relation. A single permittivity is a mean over directions, and the single index and the reflectance follow from the mean electronic permittivity. The principal indices are listed lowest first, and the birefringence is their spread.", "Tensors have x along a and y in the plane of a and b, and a Born tensor is that of the atom at its site's listed position, with a row for each direction of the field. An element's sites are numbered in the structure's order.", "The listed frequencies are harmonic, at Γ and transverse, with each degenerate set given once. Stability away from Γ wasn't calculated.", "The values leave out spin–orbit coupling.", "The remaining notes are on the crystal's structure and ground state.", "Where empty 5f levels set the gap, that in r²SCAN can be far narrower than a hybrid functional's, and we haven't tested it against measurement.", "With spin–orbit coupling a gap in r²SCAN is usually too narrow, so it needn't be nearer the real one than the gap without."], "caution": "The crystal's structure or ground state is in some doubt; see the notes after the results.", "structure": {"cell": {"a": 5.53, "b": 5.856, "c": 7.463, "alpha": 74.6, "beta": 72.29, "gamma": 73.58}, "sites": [["U", "1a", 0, 0, 0], ["U", "2i", 0.4487, 0.5616, 0.249], ["O", "2i", 0.0994, 0.9324, 0.2277], ["O", "2i", 0.2124, 0.3776, 0.3385], ["O", "2i", 0.3033, 0.6879, 0.9585], ["O", "2i", 0.3048, 0.6795, 0.5474], ["O", "2i", 0.3084, 0.2427, 0.851], ["H", "2i", 0.116, 0.7024, 0.5918]], "relaxed_in": "r²SCAN", "starting_structure": "a calculated one from the Materials Project"}, "values": {"static_permittivity": 11.8, "electronic_permittivity": 4.05, "ionic_permittivity": 7.76, "refractive_index": 2.01, "principal_refractive_indices": [1.911, 2.003, 2.115], "birefringence": 0.204, "reflectance_below_the_gap": 0.113, "electronic_polarisability_Å3_per_formula_unit": 26.0, "static_permittivity_tensor": [[10.8, -1.5, 2.5], [-1.5, 11.5, -0.2], [2.5, -0.2, 13.1]], "electronic_permittivity_tensor": [[4.09, -0.33, 0.23], [-0.33, 3.93, -0.05], [0.23, -0.05, 4.11]], "born_charges_e": [{"site": "U1", "mean": 6.13, "tensor": [[6.79, -1.15, 1.04], [-1.7, 6.71, -1.59], [0.27, -0.32, 4.9]]}, {"site": "U2", "mean": 6.0, "tensor": [[6.16, 0.25, 0.16], [0.4, 5.11, 0.07], [0.42, -0.42, 6.73]]}, {"site": "O1", "mean": -1.77, "tensor": [[-1.85, 0.75, -1.33], [0.86, -1.43, 0.65], [-1.04, 0.38, -2.03]]}, {"site": "O2", "mean": -1.37, "tensor": [[-2.2, -0.81, 0.58], [-0.55, -0.9, 0.21], [0.57, 0.34, -0.99]]}, {"site": "O3", "mean": -2.61, "tensor": [[-1.87, 1.54, -0.37], [1.61, -3.74, -1.04], [-0.24, -0.88, -2.22]]}, {"site": "O4", "mean": -1.9, "tensor": [[-1.54, 0.48, -0.64], [0.32, -1.02, -0.1], [-0.81, -0.18, -3.13]]}, {"site": "O5", "mean": -2.09, "tensor": [[-3.18, -1.66, 1.3], [-1.81, -1.83, 0.96], [1.24, 0.85, -1.26]]}, {"site": "H", "mean": 0.67, "tensor": [[1.09, 0.02, -0.22], [0.01, 0.46, 0.04], [-0.28, 0.06, 0.45]]}], "infrared_active_frequencies_cm-1": [95, 118, 133, 161, 179, 222, 233, 240, 246, 264, 294, 329, 365, 409, 488, 521, 701, 767, 853, 884, 3560], "permittivity_that_each_adds": [0.37, 0.19, 0.36, 0.22, 0.47, 0.83, 0.88, 0.33, 0.13, 0.35, 0.15, 1.12, 0.8, 0.22, 0.11, 0.48, 0.36, 0.2, 0.16, 0.02, 0.02], "other_optical_frequencies_cm-1": [89, 94, 105, 139, 172, 184, 210, 237, 248, 278, 291, 313, 385, 444, 489, 576, 673, 819, 849, 902, 3559], "highest_polar_longitudinal_frequency_cm-1": 3583}, "ground_state": {"method": "r²SCAN", "program": "dft", "energy_above_hull_meV_per_atom": 0, "magnetic_order": "none"}, "notes_on_the_results": {"notes": ["Of the 7.76 that the ions add to the mean permittivity, 1.12 comes from the vibration at 329 cm⁻¹ (kinetic energy 84% O and 15% U), 0.88 from that at 233 cm⁻¹ (89% O and 10% U) and 0.83 from that at 222 cm⁻¹ (80% O and 12% H). The lowest vibration that adds 0.1 or more is at 95 cm⁻¹ (57% U and 42% O), and adds 0.37. The polar vibrations' mean frequency, weighted by what each adds and taken over inverse squares, is 216 cm⁻¹.", "The lowest optical vibration's kinetic energy is 71% O and 28% U, and the highest one's 94% H.", "The structure's symmetry forbids piezoelectricity.", "The remaining notes are on the crystal's structure and ground state.", "Only estimates put some other structures of this formula higher, so one may still be lower. They rest on stored DFT results in the DFT code's r²SCAN+rVV10, shifted by a fit to the scale of the DFT code's r²SCAN. Only the shift depends on structures that a learned potential relaxed."]}, "run_times": {"this_property": ["r²SCAN DFPT Γ-point phonons, permittivity and Born charges with their ground state (15 atoms, 75 k-points, 144-point k-mesh for the field's response in a reduced basis, 600-point k-mesh for the sum of the electric susceptibility): 18 min on 16 vCPUs (AMD EPYC)."]}}